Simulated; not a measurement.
{"formula": "Ti3Pd12Zn", "space_group": "P4/mmm", "property": "Bader charges", "method": {"name": "r²SCAN, with Bader's analysis of the density", "program": "our DFT code", "known_error": "In our tests on over 100 crystals, our DFT code's and VASP's mean charges of an element differed by 0.01 e in the median, and by about 0.3 e at most, in perchlorates, where our DFT code's match a calculation with all the electrons."}, "notes": ["Sites are numbered by element in the order of the structure's list, and are given only where an element's atoms differ by 0.05 e or more.", "A Bader charge is not an oxidation state: in a salt it's usually smaller, and in an alloy it also counts how the atoms share the space.", "Our own script averages the atoms' charges, and gives any maximum of the density on a bond between two like atoms of a non-metal or metalloid to those atoms.", "Electrons between the atoms, as in an electride, count as an atom's unless the density has a maximum there."], "structure": {"cell": {"a": 3.894, "c": 15.534}, "sites": [["Ti", "1a", 0, 0, 0], ["Ti", "2g", 0, 0, 0.2563], ["Pd", "1c", 0.5, 0.5, 0], ["Pd", "1d", 0.5, 0.5, 0.5], ["Pd", "2h", 0.5, 0.5, 0.2486], ["Pd", "4i", 0, 0.5, 0.124], ["Pd", "4i", 0, 0.5, 0.3729], ["Zn", "1b", 0, 0, 0.5]], "relaxed_in": "r²SCAN", "starting_structure": "a calculated one from the Alexandria database"}, "values": {"mean_charges_e": {"Ti": 1.59, "Pd": -0.44, "Zn": 0.52}, "charges_of_unlike_sites_e": {"Pd1": -0.51, "Pd2": -0.25, "Pd3": -0.49, "Pd4": -0.5, "Pd5": -0.38}, "mean_basin_volumes_Å3": {"Ti": 9.5, "Pd": 16.3, "Zn": 11.7}}, "ground_state": {"method": "r²SCAN", "program": "our DFT code", "energy_above_hull_meV_per_atom": 0, "magnetic_order": "none"}, "run_times": {"this_property": ["Our DFT code, r²SCAN single point with Bader charges (16 atoms, 864 k-points): 35 s on 16 vCPUs (Intel Xeon)."]}}